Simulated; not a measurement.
{"formula": "Ba2CePtO6", "space_group": "Fm-3m", "property": "surface energy and band edges", "of": {"face": "(1 0 0)", "terminations": ["O, with 2 Ba at 0.10 Å beneath it as cut", "CePtO4, with O at 2.01 Å beneath it as cut"]}, "method": {"name": "r²SCAN on a slab, with HSE06 for the band edges that are marked so", "program": "dft", "known_error": "In our tests on ten faces, ionisation energies were on average 0.4 eV off in HSE06 and 0.8 in r²SCAN, and up to 1.1 and 1.7 too low (MgO), and seven faces' affinities 0.3 and 0.4 eV off on average, and up to 0.9 and 1.2; the surface energy is untested."}, "notes": ["The band edges are the crystal's own, and leave out the face's states in the gap, which either side may hold.", "The cut breaks 22.5 Ba–O (2.98 Å), 2.8 Ce–O (2.21 Å) and 2.8 Pt–O (2.01 Å) bonds per nm², for the two new faces together.", "The slab's two sides differ, so its energy and stress are their means, and any pair of numbers is in the order of the terminations.", "The slab is bare and stoichiometric. A learned potential (PET-OMat) chose its cut and starting positions, from which r²SCAN relaxed it, with its middle held. A reconstruction may have been missed.", "The remaining notes are on the crystal's structure and ground state.", "In our tests on compounds of Rh, Ir, Pd, Pt or Au with oxygen or a halogen, the gap in r²SCAN was typically 30 to 50% narrower than HSE06's, which may itself be too wide.", "With spin–orbit coupling a gap in r²SCAN is usually too narrow, so it needn't be nearer the real one than the gap without."], "structure": {"cell": {"a": 8.437}, "sites": [["Ba", "8c", 0.25, 0.25, 0.25], ["Ce", "4a", 0, 0, 0], ["Pt", "4b", 0.5, 0.5, 0.5], ["O", "24e", 0.2615, 0, 0]], "relaxed_in": "r²SCAN", "starting_structure": "a measured one from the Crystallography Open Database", "slab": {"atoms": 50, "thickness_A": 21.1, "surface_cell": {"a": 5.97, "b": 5.97, "gamma": 90.0}}}, "values": {"mean_surface_energy_J_per_m2": 1.15, "ionisation_energy_eV": [3.27, 4.62], "electron_affinity_eV": [1.64, 2.99], "ionisation_energy_hse06_eV": [4.07, 5.27], "electron_affinity_hse06_eV": [0.92, 2.11], "filled_surface_states_above_valence_top_eV": 0.35, "empty_surface_states_below_conduction_bottom_eV": 0.63, "mean_tensile_surface_stress_averaged_over_directions_N_per_m": 1.6, "outer_atoms_move_out_from_slab_middle_A": [{"O": -0.04}, {"O": -0.13, "Ce": -0.01, "Pt": -0.14}]}, "ground_state": {"method": "r²SCAN", "program": "dft", "energy_above_hull_meV_per_atom": 0, "magnetic_order": "none"}, "notes_on_the_results": {"notes": ["The values leave out spin–orbit coupling, which takes the crystal's gap from 1.63 to 1.38 eV, and can move both band edges."]}, "run_times": {"this_property": ["The learned potential PET-OMat, first guess at the structure, which DFT may not use (10 atoms): 12 s on 4 vCPUs (AMD EPYC).", "The learned potential PET-OMat, screening and relaxations of candidate slabs, 3 runs (at most 128 atoms): from 64 s (1 face) to 6.5 min (7 faces) on 16 vCPUs (AMD EPYC), summing to 8.9 min.", "r²SCAN single point, 8 runs (cell with vacuum): from 11 s (50 atoms, 25 k-points) to 80 s (40 atoms, 70 k-points) on 16 vCPUs, summing to 5.3 min.", "r²SCAN single point, 8 runs: from 14 s (10 atoms, 96 k-points) to 3.9 min (10 atoms, 1,540 k-points) on 4 vCPUs (Intel Xeon), summing to 9.6 min.", "r²SCAN relaxation in a fixed cell, 7 runs (cell with vacuum): from 15 s (40 atoms, 6 k-points, 8 steps) to 92 s (60 atoms, 35 k-points, 7 steps) on 16 vCPUs, summing to 5.2 min.", "r²SCAN single point with band energies, 2 runs (cell with vacuum): 45 s (50 atoms, 25 k-points, bands at 17 k-points) and 2.1 min (100 atoms, 15 k-points, bands at 18 k-points) on 16 vCPUs (Intel Xeon).", "r²SCAN single point with band energies (10 atoms, 4×4×4 k-mesh, bands at 1 k-point): 8 s on 4 vCPUs (Intel Xeon).", "HSE06 single point with band energies (10 atoms, 4×4×4 k-mesh, bands at 1 k-point): 27 s on 16 vCPUs (AMD EPYC).", "HSE06 single point, 3 runs (cell with vacuum): from 3.1 min (30 atoms, 9 k-points) to 18 min (60 atoms, 6 k-points) on 16 vCPUs, summing to 31 min.", "Together these used 15 vCPU-hours.", "These runs were for 3 cuts of its faces together."]}}